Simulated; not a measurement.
{"formula": "SrYAgSe2S", "space_group": "Cmcm", "property": "refractive index and optical absorption", "method": {"name": "r²SCAN by independent particles, moved to HSE06's gap, without excitons, local fields, phonons or spin–orbit coupling", "program": "dft", "known_error": "In our tests on 54 crystals with direct gaps over 1.2 eV, it missed the refractive index measured below the gap by 3% on average, while Abbe numbers were about a quarter too high, and absorption near the edge was often only half the measured."}, "notes": ["The onsets share the error of HSE06's gap. In our tests on 80 compounds of Cu or Ag, HSE06 missed the measured gap by 0.35 eV on average, and was usually too narrow.", "Coordinates of k are in the reciprocal axes of the conventional cell.", "The remaining notes are on the crystal's structure and ground state.", "r²SCAN puts Cu's and Ag's filled d levels too high, so such a compound's gap is typically 0.6 to 1.1 eV too narrow, and can close."], "caution": "Some of these results are doubtful; see the notes after them.", "values": {"refractive_index_at_long_wavelengths": 2.52, "electronic_permittivity": 6.35, "refractive_index_at_589_nm": 2.7, "refractive_index_at_589_nm_by_polarisation": {"along a": 2.74, "along b": 2.7, "along c": 2.68}, "birefringence_at_long_wavelengths": 0.043, "birefringence_at_589_nm": 0.063, "abbe_number": null, "onset_of_direct_absorption_at_1_per_μm_eV": 2.74, "onset_above_band_gap_eV": 0.43, "onset_of_direct_absorption_at_10_per_μm_eV": 3.46, "direct_absorption_at_589_nm_per_μm": 0, "efficiency_of_an_ideal_solar_cell_0.5_μm_thick_by_direct_absorption_percent": 6.4}, "structure": {"cell": {"a": 4.161, "b": 13.646, "c": 10.41}, "sites": [["Ag", "4c", 0, 0.4753, 0.25], ["Sr", "4c", 0, 0.7426, 0.25], ["Y", "4a", 0, 0, 0], ["Se", "8f", 0, 0.3572, 0.0538], ["S", "4c", 0, 0.0826, 0.25]], "relaxed_in": "r²SCAN", "starting_structure": "a calculated one from the Open Quantum Materials Database"}, "ground_state": {"method": "r²SCAN", "program": "dft", "energy_above_hull_meV_per_atom": 19, "magnetic_order": "none"}, "notes_on_the_results": {"notes": ["Every transition is moved up by 0.47 eV, which makes the least direct gap 2.65 eV, as in HSE06. The band gap in HSE06 is 2.31 eV, and without phonons nothing is absorbed between the two.", "The transition across r²SCAN's least direct gap, at the zone-boundary point k = (0, 1, 0), is weak: its Kane energy 2|p|²/m is 0.16 eV, as a mean over polarisations (0.00 along a, 0.00 along b and 0.49 along c). The first transition at that point whose mean Kane energy is 1 eV or more lies 0.69 eV higher.", "Some polarisation reaches 1 per μm at 2.71 eV, and each has done so by 2.89 eV. But they don't all reach it at once until 3.09 eV. By axis, it is first reached at 2.71 eV along a, 2.89 eV along b and 2.76 eV along c.", "Up to 10 eV, the mean ε₂, smoothed, has peaks of 9.2 at 4.3 eV and 9.2 at 5.4 eV.", "The mean index rises by 0.1776 from 656 to 486 nm, for an Abbe number of 9.6, which doesn't count, since the crystal absorbs at or near those wavelengths.", "Sunlight (AM1.5G) offers 8.8 mA/cm² above the band gap of 2.31 eV, of which a film 500 nm thick on a mirror, with no reflection at its front, absorbs 3.5 by direct transitions. With only the radiative loss of a perfect absorber with that gap, a film's efficiency would be 6.4%. With so indirect a gap a real film also absorbs with a phonon's help, as silicon does, and could be far more efficient.", "Spin–orbit coupling, which is left out, narrows the band gap by 0.05 eV, and may move the onsets by as much."]}, "run_times": {"this_property": ["HSE06 single point with band energies (12 atoms, 48 k-points, bands at 1 k-point): 35 s on 16 vCPUs (AMD EPYC).", "r²SCAN single point with independent-particle optics, 2 runs (12 atoms, 81 k-points): 19 s (1 k-point for the optics, 42 empty bands) and 8.8 min (75 empty bands) on 4 vCPUs (AMD EPYC).", "Together these used 46 vCPU-minutes."]}}